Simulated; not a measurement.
{"formula": "Cu2WS4", "space_group": "I-42m", "property": "one free layer's structure and bands, and the energy to peel it off the crystal", "method": {"name": "r²SCAN+rVV10, with HSE06 for the gap that is marked so", "program": "dft", "known_error": "In our tests its exfoliation energies lay within the wide scatter of measurements for three crystals and 35% under the one measurement for a fourth, the gaps of 11 monolayers were on average a fifth narrower than tunnelling spectra give on a substrate (which itself narrows them), and the ionisation energies of three dichalcogenides were within 0.15 eV of the usual values on a substrate, so that with the narrow gaps their affinities came out 0.4 to 0.6 eV too large, while wide-gap BN's ionisation energy was 1.5 eV too small. Those tests were all without HSE06."}, "notes": ["The layer's other figures leave out spin–orbit coupling.", "The shortest contact between the crystal's layers is S–S.", "The layer was relaxed with about 14 Å of vacuum between its images, keeping its symmetry, and wasn't tested for distortions or unstable vibrations. Its cell is converged to about 0.3% by its stress, with any steps made between relaxations in fixed cells.", "The space group and the ground state are the bulk crystal's, as are the sizes of the errors in the later notes, though their warnings about the method hold for the layer too.", "The remaining notes are on the crystal's structure and ground state.", "r²SCAN+rVV10 puts Cu's and Ag's filled d levels too high, so such a compound's gap is typically 0.6 to 1.1 eV too narrow, and can close."], "caution": "Some of these results are doubtful; see the notes after them.", "structure": {"free_layer": {"layer_group_in_its_standard_setting": "p-42m", "cell": {"a": 5.393, "b": 5.393, "gamma": 90.0}, "columns": ["element", "x", "y", "height_Å"], "atoms": [["Cu", 0.0, 0.5, 0.0], ["Cu", 0.5, 0.0, 0.0], ["W", 0.5, 0.5, 0.0], ["S", 0.2612, 0.7388, -1.291], ["S", 0.7388, 0.2612, -1.291], ["S", 0.2612, 0.2612, 1.291], ["S", 0.7388, 0.7388, 1.291]], "relaxed_in": "r²SCAN+rVV10"}, "bulk_crystal": {"cell": {"a": 5.393, "c": 10.12}, "sites": [["Cu", "4c", 0, 0.5, 0], ["W", "2a", 0, 0, 0], ["S", "8i", 0.239, 0.239, 0.1274]], "relaxed_in": "r²SCAN+rVV10", "starting_structure": "a measured one from the Crystallography Open Database"}}, "values": {"exfoliation_energy_meV_per_Å2": 18.9, "exfoliation_energy_meV_per_atom": 79, "layer_band_gap_eV": 1.77, "layer_gap_is_direct": false, "layer_least_direct_gap_eV": 2.14, "layer_valence_top_at": "M", "layer_conduction_bottom_at": "Γ", "layer_band_gap_hse06_eV": 2.53, "layer_band_gap_with_spin_orbit_eV": 1.75, "layer_ionisation_energy_eV": 5.87, "layer_electron_affinity_eV": 4.1, "layer_magnetic_order": "none", "layer_thickness_between_outermost_nuclei_Å": 2.58, "layer_strain_when_freed_percent": 0.0, "layer_spacing_in_the_crystal_Å": 5.06, "shortest_contact_between_layers_Å": 3.67}, "ground_state": {"method": "r²SCAN+rVV10", "program": "dft", "energy_above_hull_meV_per_atom": 39, "magnetic_order": "none"}, "notes_on_the_results": {"notes": ["Where the edges lie is less sure than the gap, since other valleys may come close.", "In HSE06, by the DFT code, at the same positions and without spin–orbit coupling, the layer's gap is 2.53 eV, indirect by 0.41 eV. The crystal's gap in HSE06 is 2.34 eV.", "In the DFT code's r²SCAN+rVV10, the layer's gap is 1.75 eV with spin–orbit coupling and 1.77 eV without."]}, "run_times": {"this_property": ["r²SCAN+rVV10 single point, 8 runs (7 atoms): from 14 s (150 k-points) to 50 s (25 k-points, cell with vacuum) on 4 vCPUs, summing to 3.8 min.", "r²SCAN+rVV10 relaxation in a fixed cell, 2 runs (7 atoms, 25 k-points, cell with vacuum): 78 s (3 steps) and 81 s (4 steps) on 4 vCPUs (Intel Xeon).", "r²SCAN+rVV10 single point with band energies, 4 runs (7 atoms): from 30 s (18 k-points, bands at 9 k-points) to 61 s (18 k-points, bands at 25 k-points) on 4 vCPUs (Intel Xeon), summing to 3.1 min.", "HSE06 single point with band energies, 2 runs (7 atoms): 43 s (75 k-points, bands at 5 k-points) and 65 s (18 k-points, bands at 4 k-points) on 16 vCPUs (AMD EPYC).", "r²SCAN+rVV10+SOC single point with band energies (7 atoms, 16 k-points, bands at 10 k-points, cell with vacuum): 21 s on 16 vCPUs (AMD EPYC).", "Together these used 73 vCPU-minutes."]}}